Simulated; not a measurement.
{"formula": "KCaMnCl6", "space_group": "C2/c", "property": "magnetocrystalline anisotropy and orbital moments", "method": {"name": "r²SCAN with spin–orbit coupling, in the projected form, by second variation", "program": "dft", "known_error": "Our tests hardly cover such a crystal, and so don't give its error. r²SCAN has no unique form for spins that can tilt. On 60 random magnets with small cells, in the DFT code but with older PAW data and coarser k-meshes, the spin–orbit part in its multicollinear form, which we trust less, differed from the projected form's by a median of 21%, and had the other sign for 6. In the projected form, second variation came within 10% of self-consistent runs for 56 of the 58 of those that had both."}, "notes": ["These values belong to the calculated collinear order, which may well not be the real one, and another order would have others.", "None of the insulators with first-row d³ or high-spin d⁵ ions that we set against measurement had a measured anisotropy over 0.3 meV per magnetic atom. Where the calculated one was larger, PBE and r²SCAN have differed by as much as a factor of two or three.", "An element's sites are numbered as they come in the structure.", "The remaining notes are on the crystal's structure and ground state.", "In our tests on five chlorides and bromides, the gap in r²SCAN with a U was up to 1.5 eV too narrow.", "r²SCAN+U+rVV10 can choose the wrong magnetic order, or give one to a crystal that really has none."], "caution": "Some of these results are doubtful; see the notes after them.", "values": {"anisotropy_constant_MJ_per_m3": 0.25, "anisotropy_energy_meV_per_magnetic_atom": 0.39, "easy_axis": "[1 0 −0.39]", "direction_is_clear_of_the_known_error": null, "spin_magnetisation_T": 0.18, "orbital_moments_μB": {"spins along [1 0 −0.39]": {"Mn": -0.009}, "spins along [1 0 0.72]": {"Mn": 0.005}}}, "structure": {"cell": {"a": 6.948, "b": 11.243, "c": 12.984, "beta": 92.86}, "sites": [["K", "4a", 0, 0, 0], ["Ca", "4e", 0, 0.3204, 0.25], ["Mn", "4e", 0, 0.6653, 0.25], ["Cl", "8f", 0.1308, 0.4824, 0.8575], ["Cl", "8f", 0.1603, 0.1919, 0.8527], ["Cl", "8f", 0.2113, 0.1733, 0.3673]], "relaxed_in": "r²SCAN+U+rVV10 (U = 1.7 eV on Mn)", "starting_structure": "a calculated one from the Alexandria database"}, "ground_state": {"method": "r²SCAN+U+rVV10", "program": "dft", "energy_above_hull_meV_per_atom": 53, "magnetic_order": "ferromagnetic", "kind_of_order_is_decided_in_this_method": false}, "notes_on_the_results": {"notes": ["These values may be far off, even in sign, since it is an insulator whose Mn has 4 of one spin's d orbitals, and none of the other's, over 80% full.", "Spin–orbit coupling is added to the collinear state by second variation. In r²SCAN the spin moments within atomic spheres are Mn 3.66, Cl3 0.06 μB. This calculation leaves out the U, so its moments and gap differ from the ground state's. Without spin–orbit coupling, and on a rough k-mesh, the gap is about 0.6 eV.", "The easiest direction comes out as [1 0 −0.39]. Spins along [1 0 0.72] cost 0.394 meV per magnetic atom more, and along b, the hardest, 0.395. The barrier between the first two is K = 0.249 MJ/m³.", "In meV per magnetic atom, the energy along [1 0 0.72] less that along [1 0 −0.39] is made of +0.386 from spin–orbit coupling in second variation and +0.008 from the dipolar fields between the atoms (without a sample's shape). Half the change in each element's spin–orbit energy is K +0.000, Ca +0.000, Mn +0.487, Cl −0.098. That splits what two elements cause together equally between them, and would add up to the first part if second order were exact.", "Orbital moments are means over a site's atoms, projected on orthogonalised (Löwdin) atomic orbitals, in second variation, and positive where parallel to the atom's spin.", "The anisotropy field 2|K|/M would be 3.40 T and the hardness 3.04, but no field, magnetic hardness or energy product is given as a value where μ₀M is under 0.2 T.", "The dipolar part is summed over the spin density of the run without spin–orbit coupling. It leaves out each atom's field on itself, taking an atom to be all the points that lie nearest to it. With touching spheres as the atoms, it would be +0.012 meV per magnetic atom, in place of +0.008.", "In its projected form, r²SCAN sees the spin density only along the direction that is being tested, so a tilt of the spins away from that direction has no exchange field.", "The finest k-mesh has 256 points, with a smearing of 0.05 eV. The directions are compared by their free energies at that smearing. The PAW data and the cutoff, of 528 eV, are the defaults of the DFT code.", "The anisotropy is for 0 K, and includes the dipolar energy. We haven't tested the orbital moments against measurements. The anisotropy belongs to the distorted crystal, and can be quite different in space group P-31c, with which the relaxation began.", "The remaining notes are on the crystal's structure and ground state.", "The crystal's relaxation began in space group P-31c with 18 atoms in the primitive cell, and didn't keep that symmetry.", "The magnetic order is undecided, since the lowest states are too close to rank with confidence.", "The gap depends on the order: in r²SCAN+U+rVV10 and on the same k-points, another state, with opposed spins and no net moment, has a gap that is 0.07 eV wider."]}, "run_times": {"this_property": ["r²SCAN single point (18 atoms, 32 k-points, spin-polarised): 32 s on 4 vCPUs (Intel Xeon).", "NumPy and SciPy, dipolar sum over the spin density: 24 s on 4 vCPUs (Intel Xeon).", "r²SCAN single point with force-theorem magnetic anisotropy, continued from the converged state, 2 runs (18 atoms, 32 k-points, spin-polarised): 78 s and 3.3 min (256-point k-mesh for the non-self-consistent bands) on 4 vCPUs (Intel Xeon).", "Together these used 22 vCPU-minutes."]}}